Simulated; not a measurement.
{"formula": "K2NaAcBr6", "space_group": "P2_1/c", "property": "Bader charges", "method": {"name": "r²SCAN+rVV10, with Bader's analysis of the density", "program": "our DFT code", "known_error": "In our tests on over 100 crystals, our DFT code's and VASP's mean charges of an element differed by 0.01 e in the median, and by about 0.3 e at most, in perchlorates, where our DFT code's match a calculation with all the electrons."}, "notes": ["A Bader charge is not an oxidation state: in a salt it's usually smaller, and in an alloy it also counts how the atoms share the space.", "Our own script averages the atoms' charges, and gives any maximum of the density on a bond between two like atoms of a non-metal or metalloid to those atoms.", "The values leave out spin–orbit coupling.", "The remaining notes are on the crystal's structure and ground state.", "The gap of a halide in r²SCAN+rVV10 is typically 25 to 35% too narrow, by our tests.", "With spin–orbit coupling a gap in r²SCAN+rVV10 is usually too narrow, so it needn't be nearer the real one than the gap without."], "values": {"mean_charges_e": {"K": 0.86, "Na": 0.88, "Ac": 2.16, "Br": -0.79}, "mean_basin_volumes_Å3": {"K": 22.4, "Na": 9.6, "Ac": 25.2, "Br": 44.4}}, "structure": {"cell": {"a": 7.571, "b": 8.243, "c": 13.193, "beta": 122.69}, "sites": [["K", "4e", 0.2061, 0.0917, 0.7435], ["Na", "2a", 0, 0, 0], ["Ac", "2d", 0.5, 0, 0.5], ["Br", "4e", 0.1126, 0.1912, 0.4373], ["Br", "4e", 0.2508, 0.6882, 0.4337], ["Br", "4e", 0.3767, 0.0444, 0.2424]], "relaxed_in": "r²SCAN+rVV10", "starting_structure": "a calculated one from the Alexandria database"}, "ground_state": {"method": "r²SCAN+rVV10", "program": "our DFT code", "energy_above_hull_meV_per_atom": 56, "magnetic_order": "none"}, "run_times": {"this_property": ["Our DFT code, r²SCAN+rVV10 single point with Bader charges (20 atoms, 60 k-points): 16 s on 16 vCPUs (AMD EPYC)."]}}